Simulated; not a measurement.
{"formula": "BaNiSn", "space_group": "C2/m", "property": "relaxed structure and formation energy", "method": {"name": "r²SCAN+rVV10", "program": "dft", "known_error": "On layered crystals in our tests, it missed measured formation enthalpies by 0.08 eV per atom and volumes by 1.9% on average. Its competing phases and elements may have used any of our builds. Put on one zero, their energies agreed within 0.13 meV per atom in nine of ten, but about one magnetic run in fifty ended in another state."}, "notes": ["A learned potential took the relaxation's first steps, and DFT finished it. No distortion of lower symmetry was looked for, except any that an order of spins or orbitals brings, so the crystal may be unstable against one.", "The values with spin–orbit coupling rest on a further run, with no atom moved. All the others leave it out.", "The hull is built from a list of measured and predicted phases of these elements, in the same method. Most of those were relaxed by a learned potential and then loosely by DFT, which in a few left the potential's cell as it was.", "In our tests the cohesive energies of 22 transition metals missed by 0.4 eV per atom on average, and a compound carries its elements' errors in proportion.", "The states at the Fermi level are averaged over about 0.1 eV.", "The formation energy is relative to bcc Ba, ferromagnetic fcc Ni and grey Sn."], "caution": "Some of these results are doubtful; see the notes after them.", "structure": {"cell": {"a": 6.474, "b": 6.619, "c": 7.687, "beta": 95.48}, "sites": [["Ba", "4i", 0.2502, 0, 0.3178], ["Ni", "4g", 0, 0.1952, 0], ["Sn", "4i", 0.2835, 0, 0.8561]], "relaxed_in": "r²SCAN+rVV10", "before_relaxation": {"source": "a calculated one from the Alexandria database", "space_group": "C2/m", "cell": {"a": 6.562, "b": 6.687, "c": 7.893, "beta": 94.47}, "sites": [["Ba", "4i", 0.2475, 0, 0.3142], ["Ni", "4g", 0, 0.1983, 0], ["Sn", "4i", 0.283, 0, 0.857]]}}, "values": {"formation_energy_eV_per_atom": -0.44, "energy_above_hull_meV_per_atom": 140, "cohesive_energy_eV_per_atom": 3.97, "band_gap_eV": 0.0, "states_at_fermi_level_per_eV_per_atom": 0.96, "unenhanced_sommerfeld_coefficient_mJ_per_K2_per_mol_of_atoms": 2.25, "density_g_per_cm3": 6.38, "volume_Å3_per_atom": 27.32, "magnetic_order": "none", "formation_energy_with_spin_orbit_eV_per_atom": -0.441, "band_gap_with_spin_orbit_eV": 0.0, "states_at_fermi_level_with_spin_orbit_per_eV_per_atom": 0.96, "dimensions_of_bonding": 2, "is_polar": false, "nearest_neighbours_Å": {"Ni–Sn": 2.58, "Ba–Ni": 3.08}, "neighbours": {"Ba": "4 Ni (2 at 3.08 and 2 at 3.66 Å) and 5 Sn (1 at 3.42, 2 at 3.57 and 2 at 3.58 Å) [1 more Sn at 4.12 Å]", "Ni": "4 Sn (2 at 2.58 and 2 at 2.64 Å), 1 Ni at 2.58 Å and 4 Ba (2 at 3.08 and 2 at 3.66 Å) [2 more Ni at 3.32 Å]", "Sn": "4 Ni (2 at 2.58 and 2 at 2.64 Å), 1 Sn at 3.40 Å and 5 Ba (1 at 3.42, 2 at 3.57 and 2 at 3.58 Å) [1 more Ba at 4.12 Å]"}, "lowest_mixture_of_other_formulas": [{"formula": "BaSn", "space_group": "Cmcm", "share_of_atoms": 0.667, "formation_energy_eV_per_atom": -0.87, "structure_is_from": "the Materials Project"}, {"formula": "Ni", "share_of_atoms": 0.333}], "energy_above_that_mixture_meV_per_atom": 140}, "notes_on_the_results": {"notes": ["The strongest bonds, judged by their lengths, form layers, and the shortest contact between those is Ba–Ba at 4.07 Å.", "Another structure of this formula, one built by analogy with a form of BaNiGe, in space group Pnma, lies 55 meV per atom below the crystal. That structure has a formation energy of −0.495 eV per atom and 27.7 Å³ per atom, and is listed with 12 atoms in its primitive cell. On its own mesh of k-points, that structure's gap is zero in r²SCAN+rVV10.", "No lower state came from starting with parallel or opposed spins.", "The Ba–Ba contact of 4.07 Å isn't counted as a bond, but is at most 5% longer than the bonds in Ba metal, so the crystal's bonding may well be three-dimensional after all."]}, "run_times": {"relaxation_and_ground_state": ["The learned potential PET-OMat, first guess at the structure, which DFT may not use (6 atoms): 9 s on 4 vCPUs (Intel Xeon).", "r²SCAN+rVV10 single point, 4 runs (6 atoms): from 18 s (216 k-points, light settings) to 30 s (240 k-points, light settings) on 4 vCPUs (Intel Xeon), summing to 1.7 min.", "r²SCAN+rVV10 single point, 9 runs: from 10 s (6 atoms, 216 k-points, spin-polarised, light settings) to 25 s (12 atoms, 120 k-points, spin-polarised, light settings) on 16 vCPUs (Intel Xeon), summing to 2.7 min.", "r²SCAN+rVV10 relaxation (6 atoms, 240 k-points, 5 steps): 11 s on 16 vCPUs (Intel Xeon).", "r²SCAN+rVV10 single point with band energies (6 atoms, 294 k-points, bands at 352 k-points): 13 s on 16 vCPUs (Intel Xeon).", "r²SCAN+rVV10 single point with density of states (6 atoms, 128 k-points, 1,024-point k-mesh for the density of states): 11 s on 16 vCPUs (Intel Xeon).", "r²SCAN+rVV10+SOC single point with density of states (6 atoms, 128 k-points, 1,024-point k-mesh for the density of states): 45 s on 16 vCPUs (Intel Xeon).", "Together these used 71 vCPU-minutes."]}}